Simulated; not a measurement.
{"formula": "Na3Li3V2F12", "space_group": "R-3c", "property": "relaxed structure and formation energy", "method": {"name": "r²SCAN+U (U = 1 eV on V)", "program": "dft", "known_error": "On oxides and halides with a U in our tests, it missed measured formation enthalpies by 0.03 eV per atom and volumes by 1% on average. Its competing phases and elements may have used any of our builds. Put on one zero, their energies agreed within 0.13 meV per atom in nine of ten, but about one magnetic run in fifty ended in another state."}, "notes": ["A learned potential took the relaxation's first steps, and DFT finished it. No distortion of lower symmetry was looked for, except any that an order of spins or orbitals brings, so the crystal may be unstable against one.", "The hull is built from a list of measured and predicted phases of these elements, in the same method. Most of those were relaxed by a learned potential and then loosely by DFT, which in a few left the potential's cell as it was.", "The energies of the metals with a U, and of O₂, F₂ and Cl₂, each have a shift that is fitted to measured formation enthalpies.", "In our tests on fluorides of Cr and Co, the method favoured the metal's higher valence by about 0.2 eV per metal atom, which bears on the energy above the hull.", "A label such as Na1 counts that element's sites, in the structure's order.", "The formation energy is relative to bcc Na, bcc Li, V's fitted energy and F₂'s fitted energy.", "Our list of phases has no other structure of this formula, so none was compared.", "In our tests on five chlorides and bromides, the gap in r²SCAN with a U was up to 1.5 eV too narrow. We have tested no fluoride, whose gap may be several eV too narrow.", "r²SCAN+U can choose the wrong magnetic order, or give one to a crystal that really has none.", "With a U, an order of the d orbitals can distort a crystal far more than it really does."], "caution": "Some of these results are doubtful; see the notes after them.", "values": {"formation_energy_eV_per_atom": -3.178, "energy_above_hull_meV_per_atom": 0, "band_gap_eV": 1.84, "gap_is_direct": true, "least_direct_gap_eV": 1.84, "density_g_per_cm3": 2.98, "volume_Å3_per_atom": 11.68, "magnetic_order": "ferromagnetic", "kind_of_order_is_decided_in_this_method": false, "net_moment_μB_per_formula_unit": 4.0, "dimensions_of_bonding": 3, "is_polar": false, "nearest_neighbours_Å": {"Li–F": 1.84, "V–F": 1.94, "Na–F": 2.37}, "neighbours": {"Na1 and Na2": "8 F at 2.37 to 2.52 Å", "Li": "4 F at 1.84 Å [LiF₄ tetrahedron, angles 101 to 114°]", "V1 and V2": "6 F at 1.94 to 1.95 Å [VF₆ octahedron, angles 87 to 93°]", "F1, F2, F3 and F4": "1 Li at 1.84 Å, 1 V at 1.94 to 1.95 Å and 2 Na at 2.37 to 2.52 Å"}, "shortest_distances_of_other_pairs_Å": {"Na–Li": 3.08, "Na–V": 3.43, "Li–V": 3.44, "Na–Na": 3.77, "Li–Li": 3.77}, "lowest_mixture_of_other_formulas": [{"formula": "Na2LiVF6", "space_group": "P2_1/c", "share_of_atoms": 0.75, "formation_energy_eV_per_atom": -3.158, "structure_is_from": "Alexandria"}, {"formula": "Li3VF6", "space_group": "C2/c", "share_of_atoms": 0.25, "formation_energy_eV_per_atom": -3.204, "structure_is_from": "the Materials Project"}], "energy_above_that_mixture_meV_per_atom": -9}, "measured": ["Measured at an unlisted temperature, in space group Ia-3d: a = 12.409 Å (Comptes Rendus Hebdomadaires des Seances de l'Academie des Sciences, Serie C, Sciences Chimiques 265, 1244, 1967; COD 1000210). The relaxed volume is 2.2% smaller. Only the cell is compared, since that entry's coordinates are uncertain. The relaxed crystal is less symmetric than the measured one.", "Measured on Na3Li3V2F12 (garnet, Ia-3d): density 2.93 g/cm³ (powder, experimental density, not X-ray).", "Measured on Na3Li3V2F12 (Ia-3d): volume 11.94 Å³/atom (diffraction)."], "structure": {"cell": {"a": 17.412, "c": 10.673}, "sites": [["Na", "18e", 0.1249, 0, 0.25], ["Na", "18e", 0.6238, 0, 0.25], ["Li", "36f", 0.0418, 0.2083, 0.5835], ["V", "6b", 0, 0, 0], ["V", "18d", 0.5, 0, 0], ["F", "36f", 0.0049, 0.0908, 0.6113], ["F", "36f", 0.0421, 0.2811, 0.8773], ["F", "36f", 0.0624, 0.2411, 0.4178], ["F", "36f", 0.0712, 0.5251, 0.8485]], "relaxed_in": "r²SCAN+U (U = 1 eV on V)", "before_relaxation": {"source": "a calculated one from the Materials Project", "space_group": "Ia-3d", "cell": {"a": 12.625}, "sites": [["Na", "24c", 0.125, 0, 0.25], ["Li", "24d", 0.375, 0, 0.25], ["V", "16a", 0, 0, 0], ["F", "96h", 0.0291, 0.0485, 0.6463]]}}, "notes_on_the_results": {"notes": ["The lowest orders that were compared lie within 1 meV per magnetic atom of each other, so in this method the crystal would order only below about 10 K, if at all, unless other pairs of spins couple more strongly.", "The crystal's structure is within 0.1 Å of space group Ia-3d.", "The crystal's relaxation began in space group Ia-3d with 80 atoms in the primitive cell, and didn't keep that symmetry.", "Through its 8 F, each Na shares edges with 4 Na, 2 Li and 4 V, and corners with 4 Li. Through its 4 F, Li shares edges with 2 Na, and corners with 4 Na and 4 V. Through its 6 F, each V shares edges with 6 Na, and corners with 6 Li.", "The relaxed crystal is itself among the listed phases, one from the Materials Project, and the Materials Project or the COD lists a sample in its space group.", "The magnetic order is undecided, since the lowest states are too close to rank with confidence.", "Occupations of the d shells' natural orbitals, out of 1 for each spin, with U = 1 eV on V: V1, majority 0.99 × 2, 0.20 × 2, 0.11 and minority 0.18 × 2, 0.09, 0.07 × 2; V2, majority 0.99 × 2, 0.20 × 2, 0.11 and minority 0.18 × 2, 0.09, 0.07 × 2.", "The electrons with a U may settle in several states, and this is the lowest that a search found in this cell. The orbitals with a U have less symmetry than the starting structure, and the atoms were free to follow.", "The band gap is direct, at Γ. Both edges of the gap belong to the majority spin."]}, "run_times": {"relaxation_and_ground_state": ["The learned potential PET-OMat, first guess at the structure, which DFT may not use (80 atoms): 16 s on 4 vCPUs (AMD EPYC).", "r²SCAN+U single point, 42 runs: from 13 s to 1.8 min (both of those: 80 atoms, 3×3×3 k-mesh, spin-polarised) on 16 vCPUs, summing to 34 min.", "r²SCAN+U search for the lowest filling of the orbitals, 3 runs (80 atoms, spin-polarised, light settings): from 1.7 min to 32 min (both of those: 8 k-points) on 16 vCPUs, summing to 56 min.", "r²SCAN+U relaxation, 7 runs (80 atoms, spin-polarised): from 1.7 min (3×3×3 k-mesh, 7 steps) to 4.8 min (48 k-points, 2 steps) on 16 vCPUs, summing to 27 min.", "r²SCAN+U single point with band energies, 2 runs (80 atoms, 48 k-points, spin-polarised): 2.8 min (bands at 8 k-points) and 4.4 min (bands at 36 k-points) on 16 vCPUs (Intel Xeon).", "Together these used 33 vCPU-hours."]}}